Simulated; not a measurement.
{"formula": "As2O5", "space_group": "P4_12_12", "property": "point defect", "of": {"defect": "O vacancy", "site": ["O", "8b", 0.1554, 0.264, 0.7692]}, "method": {"name": "DD-RSH-CAM supercell at one k-point, with the atoms held where r²SCAN left them after a search in PBEsol, and corrected for its size", "program": "VASP 6.6.1, with our DFT code for the band gap and the permittivities, and pydefect 0.10.1 for the correction", "known_error": "Seven anion vacancies' levels were 0.2 eV from measured ones on average."}, "notes": ["Only the nearest neighbours are listed, so longer bonds may be left out.", "In our tests on nine oxides of Zn, Cd or main-group metals, DD-RSH-CAM's gap was always wider than the measured one, by 0.7 eV on average. So this gap may be too wide, and levels may lie nearer one edge or both than is given.", "The remaining notes are on the crystal's structure and ground state.", "A measured crystal that otherwise matches it is reported with a distortion to a lower symmetry, which the calculated one lacks.", "The gap in r²SCAN is typically 20 to 30% too narrow, by our tests."], "caution": "Some of these results are doubtful; see the notes after them.", "values": {"host_band_gap_eV": 5.84, "stable_charges": [2, 0], "further_charges_may_be_stable": true, "transition_levels": [{"charges": "+2/0", "above_valence_band_eV": 3.56, "below_conduction_band_eV": 2.29}]}, "structure": {"cell": {"a": 8.609, "c": 4.634}, "sites": [["As", "4a", 0.0978, 0.0978, 0], ["As", "4a", 0.7159, 0.7159, 0], ["O", "4a", 0.4444, 0.4444, 0], ["O", "8b", 0.0244, 0.7552, 0.6742], ["O", "8b", 0.1554, 0.264, 0.7692]], "relaxed_in": "r²SCAN", "starting_structure": "a measured one from the Crystallography Open Database"}, "ground_state": {"method": "r²SCAN", "program": "our DFT code", "energy_above_hull_meV_per_atom": 0, "magnetic_order": "none"}, "notes_on_the_results": {"notes": ["Charges from +2 to 0 were calculated, in a supercell of 84 atoms whose images lie 9.8 Å apart. There, at one mean-value k-point, away from Γ, VASP relaxed ten defect structures with PBEsol, and then, with r²SCAN, the best at each charge that the defect held. A relaxation stops, often at its first step in the second functional, once it is predicted to gain under 4 meV more in the first or 8 meV in the second, and that gain is counted. One that runs out of steps may have up to 50 meV left. The size correction (after Kumagai and Oba) uses a static permittivity of 8.1 to 10.7 by axis. Of three sites it is on the one that is lowest at a charge of +2, by 0.42 and 1.27 eV in PBEsol. Its other charges were started only there, and on another site its levels may differ.", "VASP then ran DD-RSH-CAM on three of the defect's structures and on the perfect cell, with the atoms held. Those are the states that were stable in r²SCAN or might become so, and the hybrid hasn't tested any other charge. The valence-band top is the perfect cell's highest level, moved by r²SCAN's step from its k-point to the true top, and the gap of 5.8 eV is DD-RSH-CAM's by our DFT code. DD-RSH-CAM's share of exact exchange falls from 100% at short range to 30% at long range, which is the inverse of the crystal's electronic permittivity, and is half way between at 0.3 Å.", "As the Fermi level rises through the gap, the defect's charge goes from +2 to 0. (+2/0) lies 3.56 eV above the valence-band top and 2.29 eV below the conduction-band bottom. It takes more than one electron at once (negative U), and there the charge +1 lies 0.82 eV higher. No negative state was found to be stable in the gap.", "Counting from the valence-band top, the study from r²SCAN's energies, in HSE06's gap of 3.7 eV, has (+2/0) at 1.94 eV. That puts (+2/0) 1.74 eV below HSE06's conduction-band bottom.", "At a charge of +2, one As atom nearby moves 1.1 Å away from the site, and then has 4 O at 1.66 to 1.80 Å. At a charge of 0, its 2 nearest As (at first 1.68 to 1.85 Å away) move by up to 0.2 Å outwards and 0.2 Å inwards.", "At a charge of +2, DD-RSH-CAM leaves a force of 1.6 eV/Å, net of any in the perfect cell, on an atom, so that state might gain up to some tenths of an eV by relaxing.", "No run was made at a negative charge, since the search stops where PBEsol shows no level of the defect's own for more electrons, so such a state isn't ruled out."]}, "run_times": {"this_property": ["Our DFT code, r²SCAN DFPT permittivity and Born charges with their ground state (28 atoms, 54 k-points, further k-points of its own for the field's response): 47 s on 16 vCPUs (AMD EPYC).", "Our DFT code, RPA@r²SCAN dielectric matrix at one q-point with its ground state (28 atoms, 2 k-points, 1,433 empty bands, 150 eV screening cutoff): 47 s on 16 vCPUs (AMD EPYC).", "Our DFT code, DD-RSH-CAM single point (28 atoms, 45 k-points): 2.0 min on 16 vCPUs (AMD EPYC).", "Our DFT code, r²SCAN single point (28 atoms, 24 k-points): 13 s on 4 vCPUs (AMD EPYC).", "Our DFT code, HSE06 single point (28 atoms, 45 k-points): 75 s on 16 vCPUs (AMD EPYC).", "Our DFT code, r²SCAN single point with band energies (28 atoms, 64 k-points, bands at 4 k-points): 26 s on 4 vCPUs (AMD EPYC).", "Our DFT code, r²SCAN DFPT Γ-point phonons, permittivity and Born charges with their ground state (28 atoms, 54 k-points, further k-points of its own for the field's response): 1.9 min on 16 vCPUs (AMD EPYC).", "pydefect, finite-size charge corrections, 10 runs: 2 to 3 s each on 4 vCPUs, summing to 22 s.", "Its runs, timed or not, include those on the perfect crystal, and the semilocal search for the defect's structures."]}}